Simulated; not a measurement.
{"formula": "Sc4PdZnAl2", "space_group": "R-3m", "property": "orbital make-up of the electronic states", "method": {"name": "r²SCAN, with Löwdin's projections of the states", "program": "our DFT code", "known_error": "In our tests on 61 crystals, our DFT code and VASP agreed within 0.05 eV on a centre and 1 point on a share nine times in ten, but another choice of orbitals often changes a share by 10 to 60% of itself, and typically moves a centre by 0.1 eV, or by 0.3 for an early metal's d and 0.7 for a metal's p."}, "notes": ["Our DFT code projects the states on free atoms' orbitals, made orthogonal by Löwdin's method, and our own script averages over energy, so counts and shares are approximate.", "A shell's centre is the mean energy of the middle 80% of its filled states, over all its element's atoms, and its marks are the means around their 10% and 90% points. Its count includes its share of the bonds, so a formally empty shell has one too.", "In our tests against measurement (in arXiv:1505.05245 and arXiv:2007.11150), r²SCAN put the d states of Zn and Cd 1.6 to 3.2 eV too high.", "Energies are from the Fermi level, and states are counted down to −12 eV, or −17 for Sc 3d, Zn 3d and Al 3p. A shell may have gaps between its marks, so its centre is a mean and needn't be a level. Weight in a distant band can pull a mark far out, and the centre too.", "Densities of states are of both spins, and are converged to about 5%, except beside narrow peaks and in dips. Those at the Fermi level are averaged over about 0.1 eV, so beside a steep edge they take in its tail.", "The rest of the states lies in shells that aren't named, such as most elements' outer s, or in no orbital, as between the atoms. Most metals' empty p shells aren't projected on, so their neighbours' counts and shares take in part of that weight.", "The d shell of Sc is wide enough to take in part of the neighbours' states, so its weight in the filled states and at the Fermi level can be too high."], "structure": {"cell": {"a": 4.75, "c": 23.229}, "sites": [["Sc", "6c", 0, 0, 0.1242], ["Sc", "6c", 0, 0, 0.3744], ["Pd", "3a", 0, 0, 0], ["Zn", "3b", 0, 0, 0.5], ["Al", "6c", 0, 0, 0.2491]], "relaxed_in": "r²SCAN", "starting_structure": "a calculated one from the Alexandria database"}, "values": {"filled_shells": {"Sc 3d": {"electrons_per_atom": 1.9, "centre_eV": -1.85, "lower_mark_eV": -4.5, "upper_mark_eV": -0.3}, "Pd 4d": {"electrons_per_atom": 9.2, "centre_eV": -3.51, "lower_mark_eV": -4.1, "upper_mark_eV": -2.4}, "Zn 3d": {"electrons_per_atom": 9.9, "centre_eV": -7.33, "lower_mark_eV": -7.4, "upper_mark_eV": -7.3}, "Al 3p": {"electrons_per_atom": 2.8, "centre_eV": -2.22, "lower_mark_eV": -4.8, "upper_mark_eV": -0.6}}, "states_at_the_fermi_level_per_eV_per_atom": 0.47, "mean_states_per_eV_per_atom_in_ranges_from_the_fermi_level": {"−1.5 to 0 eV": 0.59, "−0.3 to 0 eV": 0.54, "0 to 0.3 eV": 0.53, "0 to 1.5 eV": 0.91}, "shares_at_the_fermi_level_percent": {"Sc 3d": 67, "Al 3p": 13, "Pd 4d": 8, "the rest": 12}, "states_at_the_fermi_level_per_eV_per_atom_of_its_element": {"Sc 3d": 0.63, "Pd 4d": 0.29, "Zn 3d": 0.011, "Al 3p": 0.24}}, "ground_state": {"method": "r²SCAN", "program": "our DFT code", "energy_above_hull_meV_per_atom": 35, "magnetic_order": "none"}, "notes_on_the_results": {"notes": ["Within 1.5 eV of the Fermi level the density of states, per eV and atom and averaged over about 0.1 eV, is highest (1.38) at +0.55 eV. Within 1.5 eV of the Fermi level it is lowest (0.45) at +0.05 eV."]}, "run_times": {"this_property": ["Our DFT code, r²SCAN single point with density of states (8 atoms, 9×9×9 k-mesh, 16×16×16 k-mesh for the density of states): 22 s on 16 vCPUs (AMD EPYC)."]}}